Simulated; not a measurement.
{"formula": "Mg5NiAg4", "space_group": "P4/mmm", "property": "electric field gradients and quadrupole couplings", "method": {"name": "r²SCAN", "program": "our DFT code", "known_error": "In our tests on 74 crystals, 83 quadrupole couplings of various elements lay typically 10% from the measured ones, and within 25% four times in five, though small ones can be far off."}, "notes": ["The gradients are for atoms at rest. Vzz is the tensor's principal value of largest size. A coupling is the size of eQVzz/h, for the isotope's tabulated quadrupole moment Q (Stone, IAEA, INDC(NDS)-0833, 2021). A site's number counts its element's sites in the structure's order.", "The gradient at Ni is less sure than the known error says. In our repeats of gradients over 0.3 × 10²¹ V/m² that passed our other checks, our DFT code's and VASP's sizes differed by over a quarter at 17 of 48 sites of Ni and 12 of 44 of Ir, against 4% of all others."], "caution": "Some of these results are doubtful; see the notes after them.", "values": {"sites": {"Mg1": {"Vzz_1e21_V_per_m2": 0.12, "asymmetry": 0.0, "Vzz_axis": "along c", "isotope": "25Mg", "quadrupole_coupling_size_MHz": 0.582, "highest_NQR_line_MHz": 0.175}, "Mg2": {"Vzz_1e21_V_per_m2": -0.04}, "Mg3": {"Vzz_1e21_V_per_m2": 0.18, "asymmetry": 0.0, "Vzz_axis": "along c (towards a neighbouring Mg)", "isotope": "25Mg", "quadrupole_coupling_size_MHz": 0.873, "highest_NQR_line_MHz": 0.262}, "Ni": {"Vzz_1e21_V_per_m2": -0.02}, "Ag1": {"Vzz_1e21_V_per_m2": 1.61, "asymmetry": 0.0}, "Ag2": {"Vzz_1e21_V_per_m2": -0.92, "asymmetry": 0.0}}}, "structure": {"cell": {"a": 3.197, "c": 16.785}, "sites": [["Mg", "1a", 0, 0, 0], ["Mg", "2g", 0, 0, 0.2073], ["Mg", "2g", 0, 0, 0.4147], ["Ni", "1d", 0.5, 0.5, 0.5], ["Ag", "2h", 0.5, 0.5, 0.1031], ["Ag", "2h", 0.5, 0.5, 0.3122]], "relaxed_in": "r²SCAN", "starting_structure": "a calculated one from the Alexandria database"}, "ground_state": {"method": "r²SCAN", "program": "our DFT code", "energy_above_hull_meV_per_atom": 24, "magnetic_order": "none"}, "notes_on_the_results": {"notes": ["At Mg1, a coarser mesh of k-points changes the gradient by 8%.", "At Ni, Ag1 and Ag2, a coarser mesh of k-points may change the gradient by up to a quarter, or by 0.04 × 10²¹ V/m² where it is small.", "At Mg2 the asymmetry comes out as 0.00, with Vzz along c, and 25Mg's coupling and highest NQR line as 0.172 and 0.052 MHz. Only Vzz is given as a value, and it shows only that the gradient is near zero, since in a metal so small a one may be mostly the k-mesh's noise.", "At Ni the asymmetry comes out as 0.00, and 61Ni's coupling and highest NQR line as 0.072 and 0.036 MHz. Only Vzz is given as a value, and it shows only that the gradient is near zero, since in a metal so small a one may be mostly the k-mesh's noise."]}, "run_times": {"this_property": ["Our DFT code, r²SCAN single point with electric field gradients, 2 runs (10 atoms): 11 s (1,176 k-points) and 18 s (2,352 k-points) on 16 vCPUs (AMD EPYC)."]}}